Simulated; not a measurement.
{"conductor": "Os2Al3 (Os2Al3 type)", "space_group": "I4/mmm (139)", "shape": "a free-standing wire along [110]", "atoms_in_the_bare_cut's_repeat": "Al3Os2", "nominal_diameter_nm_at_r²SCAN's_lattice": 0.44, "series": ["The wires of Os2Al3 (Os2Al3 type) along [110]"], "about": "The ballistic conductance counts the channels that are open along the current, with the atoms at rest. It's the most that this perfect periodic structure could pass, with ideal contacts, and isn't a resistivity: a real line conducts far less once it's longer than a mean free path, and roughness can scatter its surface's states most.", "method": "Plane-wave PAW DFT in VASP, in r²SCAN, PBEsol and RPBE, at 450 eV, with the datasets Al and Os, about 11 Å of vacuum and no dipole correction. The structure is r²SCAN's, and in PBEsol and RPBE it's scaled evenly to that method's own bulk volume, without being relaxed again. The self-consistent run, which gives the work function, has a Gaussian smearing of 0.06 eV, and k-points that span 60 Å or more. In its fixed potential we took the bands and their slopes at 60 k-points in r²SCAN, on a mesh that is 10 times as fine near the Fermi level. Our own script then continued each level linearly across its cell of that mesh, found the chemical potential at 300 K, and averaged the number of open channels over the electrons' energies. The bulk's values are calculated likewise, along the same direction. The nominal diameter and cross-section are those of a cylinder that holds the conductor's atoms at the bulk's mean volume for an atom. The excess energy is at 0 K, over as much of the bulk crystal as its atoms make. 1 fΩ m² is 10⁻¹⁵ Ω m², and one quantum is 77.5 µS.", "structure_found_by": "Of the round cuts of about this diameter through the crystal, we took the one that breaks the fewest bonds for its girth and keeps near the formula, by a count of bonds and not by DFT. It keeps r²SCAN's bulk lattice along its axis, in the shortest repeat. PBEsol relaxed all its atoms, both as cut and from a shaken start with no symmetry. The shaken one ended no lower, to within 4 meV, so r²SCAN then relaxed the other. Longer repeats and other packings weren't searched, so it needn't be the lowest form, and a real wire might reconstruct or break up. r²SCAN's relaxation has 0.1 eV of smearing, and k-points that span 80 Å or more. With those it also tried a start with parallel moments and one with mixed signs. The cell is 0.076 eV lower with moments, so it was relaxed again with them, and the other methods start from those. Each method's final run also started from larger moments, whose state is taken, with no further relaxation, if it's over 3 meV lower. r²SCAN was also searched again with its final run's settings, from parallel and mixed moments, and the lowest settled state is taken if it's over 3 meV lower, in that method alone and with no further relaxation. Another magnetic order may be lower still.", "tests": "Our sums gave free electrons' exact conductance within 1% in one, two and three dimensions, but they can miscount at a node or a small gap, usually upwards, unless the mesh there is very fine. Several metals' bulk conductances are within about 1% of those that a second code, our DFT code, gave by another method, and CoSi's and CuAl2's within 3%. A finer mesh moved most tested bulks' by at most about 1%. In six wires, of Cu, Ru, Mo, NiAl, CoSi and NbAs, a cutoff of 600 eV, 5 Å more vacuum or denser k-points in the self-consistent run moved r²SCAN's conductance by at most 1.3%, its excess energy by 0.2% and its work function by 0.09 eV (2%). Two other settings matter more. ", "lab_check": "The conductance hasn't been checked against measurements. The work functions missed our check, on 24 clean faces of ten elements, in films of 1.5 nm or more, against Derry, Kern and Worth's recommended values (as arXiv:1902.07811 quotes them). On average r²SCAN's were 0.28 eV (5.9%) off, PBEsol's 0.20 eV (4.2%) and RPBE's 0.41 eV (8.7%), mostly too low, where our mark was 5%. Their changes between faces were 38 to 43% off, against a mark of 35%, though about 89% had the right sign.", "doubts": ["Some of these results are doubtful; see the notes after them."], "results": {"r²SCAN": {"ballistic_conductance_along": {"[110]": {"in_quanta_of_2e2_over_h": 0.979, "per_area_of_the_cross_section_per_fOhm_m2": 0.488, "the_bulk's_per_fOhm_m2": 0.558, "over_the_bulk's": 0.874, "quanta_with_the_chemical_potential_shifted_by_eV": {"-0.2": 0.986, "-0.1": 0.996, "+0.1": 1.39, "+0.2": 1.76}, "percent_in_the_up_spin": 96, "conductivity_over_the_bulk's_if_all_states_had_one_lifetime": 0.945}}, "density_of_states_at_the_chemical_potential_per_eV_and_atom_of_the_conductor": 0.18, "the_bulk's_density_of_states": 0.296, "work_function_eV": 4.15, "excess_energy_eV_per_atom": 2.016, "excess_energy_per_nominal_surface_J_m2": 2.63, "moments_in_the_atoms'_spheres_muB": {"least": -0.01, "most": 0.32, "sum": 0.52}}, "PBEsol": {"lengths_scaled_by": 0.9995, "ballistic_conductance_along": {"[110]": {"in_quanta_of_2e2_over_h": 1.79, "per_area_of_the_cross_section_per_fOhm_m2": 0.893, "the_bulk's_per_fOhm_m2": 0.579, "over_the_bulk's": 1.54, "quanta_with_the_chemical_potential_shifted_by_eV": {"-0.2": 2.06, "-0.1": 1.97, "+0.1": 2.33, "+0.2": 2.34}, "percent_in_the_up_spin": 64, "conductivity_over_the_bulk's_if_all_states_had_one_lifetime": 1.62}}, "density_of_states_at_the_chemical_potential_per_eV_and_atom_of_the_conductor": 0.526, "the_bulk's_density_of_states": 0.339, "work_function_eV": 4.2, "excess_energy_eV_per_atom": 2.035, "excess_energy_per_nominal_surface_J_m2": 2.66, "moments_in_the_atoms'_spheres_muB": {"least": 0.03, "most": 0.14, "sum": 0.31}}, "RPBE": {"lengths_scaled_by": 1.0121, "ballistic_conductance_along": {"[110]": {"in_quanta_of_2e2_over_h": 1.65, "per_area_of_the_cross_section_per_fOhm_m2": 0.805, "the_bulk's_per_fOhm_m2": 0.557, "over_the_bulk's": 1.44, "quanta_with_the_chemical_potential_shifted_by_eV": {"-0.2": 1.94, "-0.1": 1.87, "+0.1": 2.32, "+0.2": 2.41}, "percent_in_the_up_spin": 63, "conductivity_over_the_bulk's_if_all_states_had_one_lifetime": 1.58}}, "density_of_states_at_the_chemical_potential_per_eV_and_atom_of_the_conductor": 0.401, "the_bulk's_density_of_states": 0.349, "work_function_eV": 4.15, "excess_energy_eV_per_atom": 1.712, "excess_energy_per_nominal_surface_J_m2": 2.18, "moments_in_the_atoms'_spheres_muB": {"least": 0.03, "most": 0.16, "sum": 0.32}}, "PBEsol+SOC": {"no_result": "It's magnetic in PBEsol, and we added spin–orbit coupling only where there are no moments."}}, "agreement_on_the_conductance_per_area": {"[110]": {"range_across_methods_as_percent_of_their_mean": 56, "it_is": "above the bulk's in some methods, and below it in others"}}, "inside_the_wire": {"about": "In r²SCAN. The shares of the conductance along [110] weigh each state by its projections on the atoms' spheres, which favour d orbitals.", "a_bond_joins_atoms_of_the_ideal_cut_within_A": 3.2, "percent_of_the_bulk's_bonds_lost": 60, "mean_change_in_a_bond's_length_percent": 4.3, "widest_distance_across_between_nuclei_A": 3.5, "percent_of_atoms_that_lost_a_bond": 100, "percent_of_the_conductance_on_those": 100}, "structure_in_r²SCAN": {"repeat_A": [[4.3928, 0.0, 0.0]], "currents'_directions": {"[110]": [1.0, 0.0, 0.0]}, "atoms_A": [["Os", 2.196, 3.31, 6.338], ["Al", 0.0, 2.239, 7.758], ["Al", 0.0, 3.13, 4.562], ["Os", 0.0, 4.296, 6.609], ["Al", 2.196, 5.65, 6.992]], "their_moments_muB": [0.31, 0.09, 0.09, -0.01, 0.03]}, "notes_on_the_results": {"doubts": ["An atom moved by 0.8 Å from the ideal cut, so this has partly rebuilt itself, and may no longer have the named faces or the crystal's packing.", "It has moments in r²SCAN, unlike the bulk in these runs. r²SCAN tends to overestimate a metal's moments, so they may be too large or spurious."]}, "run_times": ["r²SCAN relaxation of a bulk crystal, in VASP, 2 runs (5 atoms): 570 to 587 s each on 16 vCPUs (AMD EPYC, Intel Xeon).", "r²SCAN bands of a bulk crystal, in VASP (5 atoms): 2,963 s on 32 vCPUs (AMD EPYC).", "PBEsol relaxation of a bulk crystal, in VASP, 2 runs (5 atoms): 87 to 147 s each on 16 vCPUs (AMD EPYC).", "PBEsol bands of a bulk crystal, in VASP (5 atoms): 611 s on 32 vCPUs (AMD EPYC).", "RPBE relaxation of a bulk crystal, in VASP, 2 runs (5 atoms): 107 to 230 s each on 16 vCPUs (AMD EPYC).", "RPBE bands of a bulk crystal, in VASP (5 atoms): 566 s on 32 vCPUs (AMD EPYC).", "PBEsol bands with spin–orbit coupling of a bulk crystal, in VASP (5 atoms): 3,142 s on 32 vCPUs (Intel Xeon).", "PBEsol relaxation of a wire, in VASP, 2 runs (5 atoms): 184 to 223 s each on 16 vCPUs (AMD EPYC).", "r²SCAN relaxation of a wire, in VASP, 2 runs (5 atoms): 95 to 467 s each on 16 vCPUs (AMD EPYC, Intel Xeon).", "r²SCAN single point of a wire, in VASP, 5 runs (5 atoms): 94 to 181 s each on 16 vCPUs (AMD EPYC).", "r²SCAN bands of a wire, in VASP (5 atoms): 527 s on 16 vCPUs (AMD EPYC).", "r²SCAN single point of a bulk crystal, in VASP (5 atoms): 1,070 s on 16 vCPUs (AMD EPYC).", "PBEsol bands of a wire, in VASP (5 atoms): 341 s on 16 vCPUs (Intel Xeon).", "PBEsol single point of a wire, in VASP (5 atoms): 39 s on 16 vCPUs (Intel Xeon).", "PBEsol single point of a bulk crystal, in VASP (5 atoms): 477 s on 16 vCPUs (AMD EPYC).", "RPBE bands of a wire, in VASP (5 atoms): 194 s on 16 vCPUs (AMD EPYC).", "RPBE single point of a wire, in VASP (5 atoms): 43 s on 16 vCPUs (AMD EPYC).", "RPBE single point of a bulk crystal, in VASP (5 atoms): 365 s on 16 vCPUs (Intel Xeon)."]}